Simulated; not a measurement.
{"formula": "C18H8Ag3N3O3", "space_group": "C2/c", "property": "band gap", "method": {"name": "HSE06, without phonons or spin–orbit coupling, but for the values that name the coupling", "program": "dft", "known_error": "In our tests on 80 compounds of Cu or Ag, HSE06 missed the measured gap by 0.35 eV on average, and was usually too narrow."}, "notes": ["Coordinates of k are in the reciprocal axes of the conventional cell."], "structure": {"cell": {"a": 19.241, "b": 13.38, "c": 6.727, "beta": 101.43}, "sites": [["Ag", "4e", 0, 0.0931, 0.25], ["Ag", "8f", 0.0934, 0.0633, 0.978], ["C", "8f", 0.1095, 0.0865, 0.3218], ["C", "8f", 0.108, 0.3569, 0.3866], ["C", "8f", 0.1306, 0.3898, 0.5851], ["C", "8f", 0.1566, 0.3398, 0.2632], ["C", "8f", 0.1741, 0.0961, 0.3825], ["C", "8f", 0.2022, 0.4057, 0.6628], ["C", "8f", 0.2209, 0.1598, 0.7832], ["C", "8f", 0.2285, 0.3557, 0.3404], ["C", "8f", 0.2473, 0.1109, 0.4573], ["O", "4e", 0, 0.8566, 0.25], ["O", "8f", 0.0271, 0.2843, 0.908], ["N", "4e", 0, 0.7598, 0.25], ["N", "8f", 0.1787, 0.1704, 0.8826], ["H", "8f", 0.0523, 0.3426, 0.329], ["H", "8f", 0.0922, 0.4014, 0.681], ["H", "8f", 0.1393, 0.3128, 0.1096], ["H", "8f", 0.22, 0.4299, 0.8181]], "relaxed_in": "r²SCAN+rVV10", "starting_structure": "a measured one from the Crystallography Open Database"}, "values": {"band_gap_eV": 2.89, "gap_type": "indirect", "valence_top_at": "zone-boundary point k = (1, 0, 0)", "conduction_bottom_at": "Γ", "least_direct_gap_eV": 2.98, "least_direct_gap_at": "zone-boundary point k = (1, 0, 0)", "band_gap_with_spin_orbit_eV": 2.88}, "ground_state": {"method": "r²SCAN+rVV10", "program": "dft", "energy_above_hull_meV_per_atom": 529, "band_gap_eV": 2.13, "magnetic_order": "none"}, "notes_on_the_results": {"notes": ["The gap with spin–orbit coupling is HSE06's, less the 0.01 eV that the coupling takes from the gap in r²SCAN on this structure."]}, "run_times": {"this_property": ["HSE06 single point with band energies (70 atoms, 12 k-points, bands at 3 k-points): 51 s on 32 vCPUs (AMD EPYC).", "r²SCAN single point, 2 runs (70 atoms): 7 s (12 k-points) and 14 s (45 k-points) on 16 vCPUs (AMD EPYC).", "r²SCAN single point with band energies, 2 runs (70 atoms, 12 k-points): 14 s (bands at 10 k-points) and 34 s (bands at 52 k-points) on 16 vCPUs (AMD EPYC).", "r²SCAN+SOC single point with band energies (70 atoms, 12 k-points, with a search for the band edges over many further k-points): 42 s on 16 vCPUs (AMD EPYC).", "Together these used 57 vCPU-minutes.", "Of these, the runs added for a study of the band edges with spin–orbit coupling (methods run: r²SCAN, r²SCAN+SOC) used 30 vCPU-minutes.", "A calculation may also rest on runs that weren't added for it."]}}